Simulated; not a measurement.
{"formula": "TiMnPt6", "space_group": "P4/mmm", "property": "plasma frequency and Fermi velocity", "method": {"name": "r²SCAN", "program": "The DFT code and BoltzTraP2 26.3.1", "known_error": "In our tests on 28 metals, its plasma frequencies missed the measured ones by 13% in the median and were mostly too high, most of all in the magnets Fe and FeSn, at 1.7 and 2.6 times the measured."}, "notes": ["BoltzTraP2 interpolated the bands from 405 irreducible k-points. The sums over the Fermi surface are at 300 K, without spin–orbit coupling. The plasma frequency is Drude's, unscreened. All electrons are taken to have one mean free path λ, which isn't calculated. Correlations that make electrons heavier are left out.", "These are the figures of the magnetic order that is given, and can change much with that order.", "The remaining notes are on the crystal's structure and ground state.", "r²SCAN can give a metal moments that are too large, or that the real one lacks, and can choose the wrong order."], "values": {"plasma_frequency_eV": 4.58, "rms_fermi_velocity_1e5_m_per_s": 4.25, "resistivity_times_mean_free_path_1e-16_ohm_m2": 11.0, "lowest_plasma_frequency_eV": 4.14, "highest_plasma_frequency_eV": 4.79, "resistivity_times_mean_free_path_along_best_axis_1e-16_ohm_m2": 10.3, "resistivity_times_mean_free_path_along_worst_axis_1e-16_ohm_m2": 13.0, "spin_polarisation_of_current_percent": 4}, "structure": {"cell": {"a": 3.92, "c": 7.815}, "sites": [["Ti", "1a", 0, 0, 0], ["Mn", "1b", 0, 0, 0.5], ["Pt", "1c", 0.5, 0.5, 0], ["Pt", "1d", 0.5, 0.5, 0.5], ["Pt", "4i", 0, 0.5, 0.2459]], "relaxed_in": "r²SCAN", "starting_structure": "a calculated one from the Alexandria database"}, "ground_state": {"method": "r²SCAN", "program": "dft", "energy_above_hull_meV_per_atom": 0, "magnetic_order": "ferromagnetic"}, "notes_on_the_results": {"notes": ["The plasma frequency is 4.79 eV in the ab plane and 4.14 along c, with a root mean square of 4.58.", "The resistivity times λ is 10.3 × 10⁻¹⁶ Ω m² in the ab plane and 13.0 along c, with a harmonic mean of 11.0.", "The mean plasma frequency is 3.30 eV for the majority spin and 3.18 eV for the minority spin, which add in squares. In these sums the two spins have 0.36 and 0.31 states per eV and atom, with root-mean-square velocities of 4.16 and 4.35 × 10⁵ m/s. With one relaxation time, the current's spin polarisation is 4%, in favour of the majority spin."]}, "run_times": {"this_property": ["r²SCAN single point with band energies, 5 runs (8 atoms, 784 k-points, spin-polarised): from 17 s (bands at 72 k-points) to 28 s (bands at 320 k-points) on 16 vCPUs (AMD EPYC), summing to 1.8 min.", "BoltzTraP2, band interpolation and Boltzmann transport, 3 runs (8 atoms): from 9 s (17 bands, 72 irreducible k-points) to 12 s (16 bands, 405 irreducible k-points) on 4 vCPUs (AMD EPYC), summing to 31 s.", "Together these used 31 vCPU-minutes."]}}